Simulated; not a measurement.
{"formula": "La2PdGa", "space_group": "Amm2", "property": "relaxed structure and formation energy", "method": {"name": "r²SCAN", "program": "dft", "known_error": "On alloys and other crystals with few anions or none in our tests, it missed measured formation enthalpies by 0.05 eV per atom and volumes by 1.5% on average. Its competing phases and elements may have used any of our builds. Put on one zero, their energies agreed within 0.13 meV per atom in nine of ten, but about one magnetic run in fifty ended in another state."}, "notes": ["A learned potential took the relaxation's first steps, and DFT finished it. No distortion of lower symmetry was looked for, except any that an order of spins or orbitals brings, so the crystal may be unstable against one.", "The hull is built from a list of measured and predicted phases of these elements, in the same method. Most of those were relaxed by a learned potential and then loosely by DFT, which in a few left the potential's cell as it was.", "In our tests the cohesive energies of 22 transition metals missed by 0.4 eV per atom on average, and a compound carries its elements' errors in proportion.", "The states at the Fermi level are averaged over about 0.1 eV.", "A label such as La1 counts that element's sites, in the structure's order.", "The formation energy is relative to double hcp La, fcc Pd (ferromagnetic in r²SCAN, unlike the real metal; the moments lower that metal by about 10 meV per Pd atom) and α-Ga.", "Our list of phases has no other structure of this formula, so none was compared."], "values": {"formation_energy_eV_per_atom": -0.706, "energy_above_hull_meV_per_atom": 61, "cohesive_energy_eV_per_atom": 4.41, "band_gap_eV": 0.0, "states_at_fermi_level_per_eV_per_atom": 1.19, "unenhanced_sommerfeld_coefficient_mJ_per_K2_per_mol_of_atoms": 2.81, "density_g_per_cm3": 7.02, "volume_Å3_per_atom": 26.84, "magnetic_order": "none", "dimensions_of_bonding": 3, "is_polar": true, "nearest_neighbours_Å": {"Pd–Ga": 2.78, "La–Ga": 3.17, "La–Pd": 3.17}, "neighbours": {"La1": "4 Ga at 3.17 Å, 3 Pd (2 at 3.20 and 1 at 3.27 Å) and 6 La (2 at 3.85 and 4 at 3.99 Å)", "La2": "4 Pd at 3.17 Å, 3 Ga (2 at 3.18 and 1 at 3.29 Å) and 6 La (2 at 3.85 and 4 at 3.99 Å)", "Pd": "2 Ga at 2.78 Å (107° apart) and 7 La (4 at 3.17, 2 at 3.20 and 1 at 3.27 Å)", "Ga": "2 Pd at 2.78 Å (107° apart) and 7 La (4 at 3.17, 2 at 3.18 and 1 at 3.29 Å)"}, "lowest_mixture_of_other_formulas": [{"formula": "LaGa", "space_group": "Cmcm", "share_of_atoms": 0.5, "formation_energy_eV_per_atom": -0.69, "structure_is_from": "the Materials Project"}, {"formula": "LaPd", "space_group": "Cmcm", "share_of_atoms": 0.5, "formation_energy_eV_per_atom": -0.844, "structure_is_from": "the Materials Project"}], "energy_above_that_mixture_meV_per_atom": 61}, "structure": {"cell": {"a": 4.48, "b": 4.226, "c": 11.343}, "sites": [["La", "2a", 0, 0, 0], ["La", "2b", 0.5, 0, 0.2764], ["Pd", "2a", 0, 0, 0.7116], ["Ga", "2b", 0.5, 0, 0.5665]], "relaxed_in": "r²SCAN", "before_relaxation": {"source": "a calculated one from the Alexandria database", "space_group": "Amm2", "cell": {"a": 4.545, "b": 4.064, "c": 11.643}, "sites": [["La", "2a", 0, 0, 0], ["La", "2b", 0.5, 0, 0.2799], ["Pd", "2a", 0, 0, 0.7103], ["Ga", "2b", 0.5, 0, 0.5681]]}}, "notes_on_the_results": {"notes": ["No lower state came from starting with parallel or opposed spins."]}, "run_times": {"relaxation_and_ground_state": ["The learned potential PET-MAD, first guess at the structure, which DFT may not use (4 atoms): 7 s on 4 vCPUs (AMD EPYC).", "r²SCAN single point, 15 runs: from 8 s (4 atoms, 288 k-points, light settings) to 65 s (8 atoms, 144 k-points, spin-polarised, light settings) on 4 vCPUs (Intel Xeon), summing to 7.2 min.", "r²SCAN relaxation (4 atoms, 420 k-points, 9 steps): 45 s on 4 vCPUs (Intel Xeon).", "r²SCAN relaxation (4 atoms, 1,944 k-points, 9 steps): 25 s on 16 vCPUs (AMD EPYC).", "r²SCAN single point with band energies (4 atoms, 400 k-points, bands at 351 k-points): 28 s on 4 vCPUs (Intel Xeon).", "Together these used 41 vCPU-minutes."]}}